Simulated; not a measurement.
{"formula": "RbPbTaO4", "space_group": "P2_1/m", "property": "spin–orbit splittings at the band edges", "method": {"name": "r²SCAN with spin–orbit coupling", "program": "dft", "known_error": "In our tests on 11 semiconductors with no atom heavier than tellurium, r²SCAN's split-off energies were typically 5% under the measured ones (in Carrier and Wei, arXiv:cond-mat/0403409), while its gaps are usually too narrow, and its spin splittings have had only one test against measurement (Sakano et al., arXiv:1205.3005)."}, "notes": ["The bands, and so the gap, were made self-consistent with spin–orbit coupling, with no atom moved.", "The crystal has an inversion, which with time reversal keeps every level twofold, so no band's spins are split.", "Coordinates of k are in the reciprocal axes of the conventional cell.", "The remaining notes are on the crystal's structure and ground state.", "In a wide-gap oxide of Ti, V, Nb, Ta, Mo or W, the gap in r²SCAN is typically 0 to 15% below the measured edge of absorption, by our tests.", "With spin–orbit coupling a gap in r²SCAN is usually too narrow, so it needn't be nearer the real one than the gap without."], "values": {"r²SCAN_gap_without_the_coupling_eV": 4.03, "r²SCAN_gap_with_the_coupling_eV": 3.89, "valence_top_at": "near k = (0.5, 0.17, 0)", "conduction_bottom_at": "near k = (0.5, 0.25, 0)", "valence_spin_splitting_meV": 0, "valence_spin_splitting_coefficient_α_eV_Å": 0, "conduction_spin_splitting_meV": 0, "conduction_spin_splitting_coefficient_α_eV_Å": 0}, "structure": {"cell": {"a": 6.759, "b": 6.305, "c": 8.079, "beta": 115.45}, "sites": [["Rb", "2e", 0.192, 0.25, 0.4637], ["Pb", "2e", 0.333, 0.25, 0.0553], ["Ta", "2e", 0.7834, 0.25, 0.7939], ["O", "2e", 0.937, 0.25, 0.6581], ["O", "2e", 0.9899, 0.25, 0.0389], ["O", "4f", 0.3972, 0.5099, 0.2583]], "relaxed_in": "r²SCAN", "starting_structure": "a calculated one from the Alexandria database"}, "ground_state": {"method": "r²SCAN", "program": "dft", "energy_above_hull_meV_per_atom": 112, "magnetic_order": "none"}, "notes_on_the_results": {"notes": ["Without the coupling, neither edge is a threefold level that lies clear of the other bands, so no split-off energy is given."]}, "run_times": {"this_property": ["r²SCAN+SOC single point with band energies (14 atoms, 30 k-points, with a search for the band edges over many further k-points): 21 s on 16 vCPUs (Intel Xeon)."]}}